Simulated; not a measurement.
{"formula": "YCo2B2", "space_group": "I4/mmm", "property": "Bader charges", "method": {"name": "r²SCAN, with Bader's analysis of the density", "program": "our DFT code", "known_error": "In our tests on over 100 crystals, our DFT code's and VASP's mean charges of an element differed by 0.01 e in the median, and by about 0.3 e at most, in perchlorates, where our DFT code's match a calculation with all the electrons."}, "notes": ["A Bader charge is not an oxidation state: in a salt it's usually smaller, and in an alloy it also counts how the atoms share the space.", "Our own script averages the atoms' charges, and gives any maximum of the density on a bond between two like atoms of a non-metal or metalloid to those atoms.", "Electrons between the atoms, as in an electride, count as an atom's unless the density has a maximum there."], "caution": "The crystal's structure or ground state is in some doubt; see the notes after the results.", "structure": {"cell": {"a": 3.532, "c": 9.419}, "sites": [["Y", "2a", 0, 0, 0], ["Co", "4d", 0, 0.5, 0.25], ["B", "4e", 0, 0, 0.3451]], "relaxed_in": "r²SCAN", "starting_structure": "a calculated one from the Materials Project"}, "values": {"mean_charges_e": {"Y": 1.77, "Co": -0.23, "B": -0.65}, "mean_basin_volumes_Å3": {"Y": 13.9, "Co": 11.4, "B": 11.1}}, "ground_state": {"method": "r²SCAN", "program": "our DFT code", "energy_above_hull_meV_per_atom": 0, "magnetic_order": "none"}, "notes_on_the_results": {"notes": ["The remaining notes are on the crystal's structure and ground state.", "Learned potentials relaxed some other structures of this formula and put them higher, and DFT didn't calculate them, so one may still be lower."]}, "run_times": {"this_property": ["Our DFT code, r²SCAN single point with Bader charges (5 atoms, 1,600 k-points): 21 s on 4 vCPUs (Intel Xeon)."]}}